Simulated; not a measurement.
{"formula": "ScPd2In3", "space_group": "Pmc2_1", "property": "plasma frequency and Fermi velocity", "method": {"name": "r²SCAN", "program": "The DFT code and BoltzTraP2 26.3.1", "known_error": "In our tests on 28 metals, its plasma frequencies missed the measured ones by 13% in the median and were mostly too high, most of all in the magnets Fe and FeSn, at 1.7 and 2.6 times the measured."}, "notes": ["BoltzTraP2 interpolated the bands from 2664 irreducible k-points. The sums over the Fermi surface are at 300 K, without spin–orbit coupling. The plasma frequency is Drude's, unscreened. All electrons are taken to have one mean free path λ, which isn't calculated. Correlations that make electrons heavier are left out."], "values": {"plasma_frequency_eV": 3.59, "rms_fermi_velocity_1e5_m_per_s": 5.4, "resistivity_times_mean_free_path_1e-16_ohm_m2": 22.3, "lowest_plasma_frequency_eV": 2.03, "highest_plasma_frequency_eV": 5.13, "resistivity_times_mean_free_path_along_best_axis_1e-16_ohm_m2": 12.3, "resistivity_times_mean_free_path_along_worst_axis_1e-16_ohm_m2": 51.7}, "structure": {"cell": {"a": 3.801, "b": 8.785, "c": 7.168}, "sites": [["Sc", "2a", 0, 0.0628, 0], ["Pd", "2a", 0, 0.4086, 0.2515], ["Pd", "2b", 0.5, 0.108, 0.7193], ["In", "2a", 0, 0.3078, 0.6151], ["In", "2b", 0.5, 0.1879, 0.317], ["In", "2b", 0.5, 0.394, 0.9545]], "relaxed_in": "r²SCAN", "starting_structure": "a calculated one from the Alexandria database"}, "ground_state": {"method": "r²SCAN", "program": "dft", "energy_above_hull_meV_per_atom": 59, "magnetic_order": "none"}, "notes_on_the_results": {"notes": ["The plasma frequency is 5.13 eV along a, 2.88 along c and 2.03 along b, with a root mean square of 3.59. On their own k-mesh, these sums have 0.34 states per eV and atom at the Fermi level.", "The resistivity times λ is 12.3 × 10⁻¹⁶ Ω m² along a, 29.7 along c and 51.7 along b, with a harmonic mean of 22.3."]}, "run_times": {"this_property": ["r²SCAN single point with band energies, 11 runs (12 atoms, 200 k-points): from 22 s (bands at 69 k-points) to 2.2 min (bands at 888 k-points) on 16 vCPUs (Intel Xeon), summing to 12 min.", "BoltzTraP2, band interpolation and Boltzmann transport, 5 runs (12 atoms, 7 bands): from 3 s (69 irreducible k-points) to 32 s (2,664 irreducible k-points) on 4 vCPUs (AMD EPYC), summing to 49 s.", "Together these used 3.4 vCPU-hours."]}}